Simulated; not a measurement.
{"formula": "Fe2As", "space_group": "P4/nmm", "property": "the elastic constants, and the bulk, shear and Young's moduli", "method": {"name": "small strains, starting from the crystal as relaxed in PBEsol", "program": "our DFT code", "run_in": "PBEsol", "as_run": ["Our DFT code strained the relaxed crystal, in PBEsol."], "by_quantity": ["bulk modulus: PBEsol, Hill's mean"], "in_general": "The cell is strained slightly along each independent direction, its atoms are relaxed, and the elastic constants are read from the stresses, in the ground state's own method and magnetic order. The moduli are Hill's means for a dense polycrystal at 0 K. They say how a perfect crystal gives at first, and nothing of when it yields or breaks. Our DFT code, VASP or ABINIT gives the forces and stresses, and our own scripts fit the constants to them. Outside our DFT code they also relax the atoms, and they correct VASP's stress for its cutoff."}, "notes": ["Our DFT code strained the relaxed crystal, in PBEsol."], "values": {"bulk_modulus_in_GPa": 172, "shear_modulus_in_GPa": 46, "Young's_modulus_in_GPa": 126}, "structure": {"origin_choice": 2, "cell": {"a": 3.555, "c": 5.78}, "sites": [["Fe", "2a", 0.75, 0.25, 0], ["Fe", "2c", 0.25, 0.25, 0.3292], ["As", "2c", 0.25, 0.25, 0.7332]], "relaxed_in": "PBEsol", "starting_structure": "a measured one from the Crystallography Open Database"}, "notes_on_the_results": {"notes": ["Elastic constants in GPa (atoms relaxed under strains of about 2%, x along a and y in the plane of a and b): C₁₁ = 228, C₁₂ = 110, C₁₃ = 146, C₃₃ = 346, C₄₄ = 25.3, C₆₆ = 71.2.", "A polycrystal, by Hill's mean: bulk modulus 172 GPa, shear modulus 45.6 GPa, Young's modulus 126 GPa, Poisson's ratio 0.38."]}, "run_times": {"this_calculation": ["Our DFT code, PBEsol relaxation in a fixed cell for the elastic constants, 5 runs (12 atoms, 2,166 k-points, spin-polarised): from 38 s (3 steps) to 7.2 min (6 steps) on 16 vCPUs, summing to 17 min."]}}